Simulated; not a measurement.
{"formula": "Tl2Ba2CaCu2O8", "space_group": "I4/mmm", "property": "electric field gradients and quadrupole couplings", "method": {"name": "r²SCAN+U (U = 3 eV on Cu)", "program": "dft", "known_error": "In our tests on 74 crystals, none a known magnet or with a U, 83 quadrupole couplings lay typically 10% from the measured ones, but small ones can be far off, and in four salts with nearly degenerate d orbitals Fe's Mössbauer splittings were mostly 1.6 to 3 times too large."}, "notes": ["The gradients are for atoms at rest. Vzz is the tensor's principal value of largest size. A coupling is the size of eQVzz/h, for the isotope's tabulated quadrupole moment Q (Stone, IAEA, INDC(NDS)-0833, 2021). A site's number counts its element's sites in the structure's order.", "Spin–orbit coupling is left out, which can move the gradients at and beside Tl. In our tests it moved some heavy elements' by next to nothing, and Bi's in Bi₂Se₃ by over half.", "We haven't compared a gradient at Tl with measurement, so the known error doesn't cover it.", "The gradients are those of the magnetic state, whose order, uneven filling of the orbitals or slight distortion can give a site a gradient or an asymmetry that the structure's symmetry forbids. Where it makes a site's atoms differ, the largest is given. An NQR line leaves out the hyperfine field of that order, which would split it.", "The remaining notes are on the crystal's structure and ground state.", "In our tests on ten oxides and oxychlorides of divalent Cu, the gap in r²SCAN with a U missed measured ones by 0.4 eV on average, and was from 1.0 too narrow to 0.4 too wide.", "r²SCAN+U can choose the wrong magnetic order, or give one to a crystal that really has none.", "Where Cu is beyond divalent, the gap and the moments can be false: r²SCAN with a U gave both to LaCuO₃, whose films are paramagnetic metals (Wang et al., arXiv:2504.07369, 2025)."], "caution": "The crystal's structure or ground state is in some doubt; see the notes after the results.", "structure": {"cell": {"a": 3.863, "c": 29.902}, "sites": [["Tl", "4e", 0, 0, 0.2878], ["Ba", "4e", 0, 0, 0.1159], ["Ca", "2a", 0, 0, 0], ["Cu", "4e", 0, 0, 0.4496], ["O", "4e", 0, 0, 0.2197], ["O", "4e", 0, 0, 0.3541], ["O", "8g", 0, 0.5, 0.052]], "relaxed_in": "r²SCAN+U (U = 3 eV on Cu)", "starting_structure": "a calculated one from the Materials Project"}, "values": {"sites": {"Tl": {"Vzz_1e21_V_per_m2": -73.5, "asymmetry": 0.0}, "Ba": {"Vzz_1e21_V_per_m2": -0.94, "asymmetry": 0.0, "isotope": "137Ba", "quadrupole_coupling_size_MHz": 5.36, "highest_NQR_line_MHz": 2.68}, "Ca": {"Vzz_1e21_V_per_m2": -1.21, "asymmetry": 0.0, "isotope": "43Ca", "quadrupole_coupling_size_MHz": 1.19, "highest_NQR_line_MHz": 0.255}, "Cu": {"Vzz_1e21_V_per_m2": -3.35, "asymmetry": 0.0, "Vzz_axis": "along c", "isotope": "63Cu", "quadrupole_coupling_size_MHz": 17.8, "highest_NQR_line_MHz": 8.92}, "O1": {"Vzz_1e21_V_per_m2": 11.1, "asymmetry": 0.0, "isotope": "17O", "quadrupole_coupling_size_MHz": 6.89, "highest_NQR_line_MHz": 2.07}, "O2": {"Vzz_1e21_V_per_m2": 17.3, "asymmetry": 0.0, "isotope": "17O", "quadrupole_coupling_size_MHz": 10.7, "highest_NQR_line_MHz": 3.2}, "O3": {"Vzz_1e21_V_per_m2": 11.3, "asymmetry": 0.45, "isotope": "17O", "quadrupole_coupling_size_MHz": 6.98, "highest_NQR_line_MHz": 2.02}}}, "ground_state": {"method": "r²SCAN+U", "program": "dft", "energy_above_hull_meV_per_atom": 2, "magnetic_order": "antiferromagnetic"}, "notes_on_the_results": {"notes": ["By Löwdin's projections, Cu's d orbitals hold 9.34 electrons, and dxy + dx²−y² − (dxz + dyz)/2 − dz² is −0.50, with z along the axis of Vzz. These counts move charge from anions to cations, so they compare only between sites with like neighbours, and to about 0.03 electron. A positive imbalance makes Vzz more positive, but uneven p orbitals, which aren't counted, often outweigh it.", "The remaining notes are on the crystal's structure and ground state.", "The electrons with a U may settle in several states, and this is the lowest that a search found in this cell."]}, "run_times": {"this_property": ["r²SCAN+U single point with electric field gradients (30 atoms, 96 k-points, spin-polarised): 35 s on 16 vCPUs (AMD EPYC).", "r²SCAN+U single point (30 atoms, 96 k-points, spin-polarised): 54 s on 16 vCPUs (AMD EPYC).", "Together these used 24 vCPU-minutes."]}}